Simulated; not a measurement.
{"material": "HfNi₂Si₂ on ZnO(000-1)", "family": "contacts to zinc oxide and gallium oxide", "design": {"semiconductor": "ZnO", "face": "(000-1)", "contact": "HfNi2Si2"}, "name": "HfNi₂Si₂ on ZnO(000-1)", "semiconductor": "ZnO", "semiconductor_face": "(000-1)", "contact": "HfNi2Si2", "contact_structure": "relaxed from COD 1539240", "contact_space_group": "I4/mmm", "spin": "none, so any magnetic order is left out", "terminating_element": null, "segregated_element": null, "method": "Periodic cells of alternating semiconductor and contact, each with two interfaces and its own orientation of the contact, which takes the strain. The learned potential PET-MAD chose each cell's endings and arrangement. Our DFT code then relaxed all but the semiconductor's middle in r²SCAN (PAW, 480 eV). A barrier joins r²SCAN's Fermi level to the bulk's HSE06 band edges through the electrostatic potential in that middle, with spin–orbit coupling in the valence edge. It is the named face's, and the interface energy is the mean of that face's and the opposite one's. The interface energy is against the bulk semiconductor and the strained contact, whose strain energy is the learned potential's, at the chemical potentials given, which are in the middle of any range that is left free, and against the pure element for any added atoms. That with no reservoir has each cell at the potentials that favour it least, of those that the two crystals allow. A relaxation has settled once its forces are under 0.12 eV/Å and the next step promises under 0.03 eV, or once they are under 0.35 eV/Å and two steps have gained under 0.03 eV.", "check_against_measurements": {"summary": "This method failed its comparison with measurements on such contacts. Against published electron barriers of 28 contacts on ZnO and β-Ga₂O₃, it was 0.57 eV off (root mean square), and 0.28 eV too low on average. The difference between two contacts was 0.75 eV off, which is worse than the 0.25 eV of predicting none, as it makes barriers vary with the metal far more than measured ones do. Compounds and interface energies are unchecked. That comparison came before the search was made to favour stoichiometric faces, and a rerun of most of its cases was still worse than predicting none. The calculated gaps of ZnO and β-Ga₂O₃ are only 2.50 and 4.19 eV, against a measured 3.35 (as quoted in Allen's thesis, University of Canterbury, 2008) and 4.88 (as quoted by Mock et al., Physical Review B 96, 245205, 2017), so hole barriers are probably too low. So these values are this method's, and aren't known to be a real contact's.", "properties": {}}, "notes": ["on this polar face the barrier is rough, as the potential's slope in the semiconductor's middle is followed in a straight line to the face", "every interface is clean and at 0 K; the search lets the outer 3 to 4 Å of each crystal mix, which for a reactive metal can take up most or all of the contact, as that may be only 11 Å thick", "the search is short and can miss the lowest arrangement, and the barriers have no image lowering or band bending", "the k-mesh is shifted to leave out the zone's centre, so states at a band's very edge aren't sampled; a negative barrier means that the Fermi level lies in the band, and its size is rough", "VASP supplied the band edges' small steps from the k-mesh to the true extrema, and the spin–orbit shift", "in choosing the cells, any more or less O than a stoichiometric face has was priced at whichever end of the semiconductor's range of chemical potentials favours it least", "the search could add or remove outer atoms, so the element that meets the contact needn't be the one that usually ends this face"], "caution": "Some of these results are doubtful; see the notes after them.", "electron_barrier_eV": -0.56, "hole_barrier_eV": 3.06, "hse06_band_gap_eV": 2.5, "interface_energy_J_per_m2": -2.63, "interface_energy_with_no_reservoir_J_per_m2": 1.95, "values_are": "means over the cells", "cells_without_a_result": 0, "barrier_standard_error_eV": 0.27, "barrier_standard_error_is": "from the 0.27 eV by which such a contact's cells usually scatter", "chemical_potentials_against_the_elements_eV": {"Zn": -1.64, "O": -1.64, "Hf": -1.29, "Ni": -0.65, "Si": -0.65}, "cells": [{"contact_face": "(110)", "contact_strains_percent": [6.6, 0.9], "area_angstrom2": 27.3, "formula": "Hf9Ni10O27Si12Zn23", "electron_barrier_eV": -0.56, "hole_barrier_eV": 3.06, "interface_energy_J_per_m2": -2.63, "rough_electron_barrier_at_the_opposite_face_eV": 0.41, "depth_of_the_deepest_atom_whose_bonding_differs_from_the_bulks_angstrom": 5.2, "k_mesh": [6, 6, 1], "largest_force_eV_per_angstrom": 0.103, "relaxation_settled": true, "thickest_mixed_layer_angstrom": 1.4, "contact_atoms": 31, "contact_atoms_over_3.6_angstrom_from_the_semiconductors": 20, "structure_from_the_learned_potential": {"lattice_angstrom": [[4.858, 2.805, 0.0], [-4.858, 2.805, 0.0], [-0.361, -0.983, 39.586]], "species": ["Si", "Si", "Hf", "Ni", "Ni", "Hf", "Si", "Si", "O", "O", "O", "Hf", "Hf", "O", "O", "O", "Zn", "Zn", "Zn", "Zn", "Zn", "Zn", "O", "O", "O", "Zn", "Zn", "Zn", "O", "O", "O", "Zn", "Zn", "Zn", "O", "O", "O", "Zn", "Zn", "Zn", "O", "O", "O", "Zn", "Zn", "Zn", "O", "O", "O", "Zn", "Zn", "Zn", "O", "O", "O", "Zn", "O", "Zn", "O", "Hf", "O", "Si", "Si", "Hf", "Ni", "Ni", "Hf", "Si", "Si", "Ni", "Ni", "Hf", "Si", "Si", "Ni", "Ni", "Hf", "Si", "Si", "Ni", "Ni"], "cartesian_positions_angstrom": [[-2.225, 3.585, -16.334], [-1.027, 1.545, -16.333], [0.812, 3.971, -16.271], [3.221, 2.565, -14.963], [0.792, 1.174, -14.913], [-1.66, 2.574, -13.908], [0.14, 5.053, -13.632], [1.447, 2.875, -13.601], [-0.018, 5.118, -11.923], [-1.971, 2.806, -11.915], [1.768, 2.853, -11.911], [-1.689, 4.532, -10.727], [-3.291, 1.754, -10.567], [2.929, 3.427, -9.614], [-0.097, 3.947, -9.581], [-3.009, 3.49, -9.577], [-0.559, 3.213, -7.78], [-1.132, 0.497, -7.76], [1.465, 1.452, -7.735], [-1.638, 2.822, -5.601], [-0.001, -0.009, -5.602], [1.639, 2.819, -5.644], [1.606, 0.926, -4.913], [-1.636, 0.959, -4.914], [0.028, 3.744, -4.922], [1.619, 0.935, -2.929], [-1.619, 0.935, -2.929], [0.0, 3.74, -2.929], [-1.619, 2.805, -2.296], [0.0, 0.0, -2.296], [1.619, 2.805, -2.296], [-1.619, 2.805, -0.316], [0.0, 0.0, -0.316], [1.619, 2.805, -0.316], [1.619, 0.935, 0.316], [-1.619, 0.935, 0.316], [0.0, 3.74, 0.316], [1.619, 0.935, 2.296], [-1.619, 0.935, 2.296], [0.0, 3.74, 2.296], [-1.619, 2.805, 2.929], [0.0, 0.0, 2.929], [1.619, 2.805, 2.929], [-1.63, 2.776, 4.885], [-0.017, 0.013, 4.869], [1.643, 2.802, 4.904], [1.608, 0.915, 5.542], [-1.6, 0.93, 5.623], [-0.008, 3.747, 5.492], [-0.045, 3.768, 7.412], [-3.264, 3.695, 7.482], [-1.595, 0.954, 7.599], [1.558, 2.792, 7.988], [-1.612, 2.874, 8.156], [0.05, 5.519, 8.383], [1.505, 2.868, 9.902], [-1.695, 0.977, 10.106], [-1.698, 2.881, 10.15], [1.563, 1.084, 10.568], [-0.053, 0.016, 10.509], [0.005, 3.625, 10.959], [3.495, 3.373, 13.027], [-2.571, 2.544, 13.087], [0.282, 3.079, 13.116], [0.454, 0.174, 14.298], [-1.996, 4.397, 14.269], [-1.968, 1.563, 15.631], [1.027, 1.98, 15.591], [-0.164, 4.022, 15.628], [0.449, 0.193, 16.895], [2.856, 1.586, 16.891], [0.44, 2.983, 18.178], [-2.571, 2.598, 18.173], [3.458, 3.373, 18.172], [2.873, 1.583, 19.457], [0.443, 0.181, 19.457], [-1.988, 1.58, 20.706], [-0.141, 3.997, 20.741], [1.026, 1.976, 20.741], [0.444, 0.179, 22.017], [2.872, 1.581, 22.016]]}, "structure_relaxed_in_r2scan": {"lattice_angstrom": [[4.858, 2.805, 0.0], [-4.858, 2.805, 0.0], [-0.377, -0.986, 39.598]], "species": ["Si", "Si", "Hf", "Ni", "Ni", "Hf", "Si", "Si", "O", "O", "O", "Hf", "Hf", "O", "O", "O", "Zn", "Zn", "Zn", "Zn", "Zn", "Zn", "O", "O", "O", "Zn", "Zn", "Zn", "O", "O", "O", "Zn", "Zn", "Zn", "O", "O", "O", "Zn", "Zn", "Zn", "O", "O", "O", "Zn", "Zn", "Zn", "O", "O", "O", "Zn", "Zn", "Zn", "O", "O", "O", "Zn", "O", "Zn", "O", "Hf", "O", "Si", "Si", "Hf", "Ni", "Ni", "Hf", "Si", "Si", "Ni", "Ni", "Hf", "Si", "Si", "Ni", "Ni", "Hf", "Si", "Si", "Ni", "Ni"], "cartesian_positions_angstrom": [[-2.21, 3.588, -16.308], [-1.031, 1.541, -16.311], [0.843, 3.99, -16.291], [3.214, 2.571, -14.92], [0.804, 1.154, -14.882], [-1.625, 2.587, -13.859], [0.13, 5.041, -13.604], [1.432, 2.874, -13.576], [-0.025, 5.124, -11.907], [-1.983, 2.812, -11.892], [1.785, 2.864, -11.9], [-1.701, 4.543, -10.722], [-3.301, 1.758, -10.55], [2.904, 3.425, -9.584], [-0.108, 3.968, -9.563], [-3.008, 3.488, -9.56], [-0.501, 3.228, -7.773], [-1.226, 0.528, -7.73], [1.442, 1.296, -7.692], [-1.638, 2.809, -5.609], [0.005, -0.004, -5.613], [1.629, 2.814, -5.647], [1.614, 0.927, -4.894], [-1.637, 0.95, -4.901], [0.022, 3.75, -4.911], [1.619, 0.935, -2.929], [-1.619, 0.935, -2.929], [0.0, 3.74, -2.929], [-1.619, 2.805, -2.296], [0.0, 0.0, -2.296], [1.619, 2.805, -2.296], [-1.619, 2.805, -0.316], [0.0, 0.0, -0.316], [1.619, 2.805, -0.316], [1.619, 0.935, 0.316], [-1.619, 0.935, 0.316], [0.0, 3.74, 0.316], [1.619, 0.935, 2.296], [-1.619, 0.935, 2.296], [0.0, 3.74, 2.296], [-1.619, 2.805, 2.929], [0.0, 0.0, 2.929], [1.619, 2.805, 2.929], [-1.626, 2.777, 4.899], [-0.014, 0.018, 4.877], [1.649, 2.806, 4.922], [1.612, 0.916, 5.535], [-1.594, 0.932, 5.627], [-0.004, 3.752, 5.48], [-0.037, 3.789, 7.413], [-3.273, 3.688, 7.491], [-1.566, 0.945, 7.628], [1.566, 2.795, 7.958], [-1.604, 2.88, 8.137], [0.066, 5.516, 8.406], [1.507, 2.894, 9.871], [-1.677, 0.973, 10.089], [-1.702, 2.884, 10.127], [1.57, 1.112, 10.55], [-0.034, 0.021, 10.579], [-0.003, 3.612, 10.944], [3.5, 3.376, 13.007], [-2.58, 2.516, 13.061], [0.298, 3.07, 13.107], [0.464, 0.168, 14.268], [-2.006, 4.386, 14.221], [-1.986, 1.554, 15.625], [1.02, 1.964, 15.59], [-0.175, 4.026, 15.613], [0.427, 0.19, 16.898], [2.853, 1.577, 16.895], [0.433, 2.984, 18.184], [-2.596, 2.606, 18.179], [3.446, 3.365, 18.176], [2.856, 1.586, 19.484], [0.426, 0.184, 19.486], [-2.004, 1.579, 20.719], [-0.157, 4.002, 20.762], [1.019, 1.973, 20.763], [0.43, 0.183, 22.065], [2.858, 1.576, 22.053]]}}], "notes_on_the_results": {"notes": ["in cell 1 one or more of the contact's atoms have at least four O neighbours, as in their oxide, which the mixed layer's thickness can miss; the barrier is that of this reacted interface", "in cell 1 the two interfaces together hold much more O than the semiconductor's formula gives, as the search could add and remove atoms; a real contact with less O to draw on could have another barrier", "at electron barriers under 0.37 eV the Fermi level is inside r²SCAN's own conduction band, whose electrons may hold the barrier up", "a negative interface energy may mean that the two crystals gain by reacting, or may come from where a free chemical potential was put in its range. The barrier is that of the arrangements found, and another search could give a different one", "the search could add or remove atoms at the chemical potentials given, as if from a reservoir, and the interface energy includes what that gained; had the two crystals been their only source, with pure elements left over, the same cells would give 1.95 J/m², or less if those elements reacted in turn"]}, "run_times": ["structure search with the learned potential PET-MAD, 2 runs (81 to 136 atoms): 634 to 635 s each on 16 vCPUs (AMD EPYC, Intel Xeon).", "r²SCAN relaxation in our DFT code (81 atoms): 235 s on 16 vCPUs (Intel Xeon).", "r²SCAN single point in our DFT code (81 atoms): 476 s on 16 vCPUs (Intel Xeon)."]}